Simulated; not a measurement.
{"formula": "RbK2LuV2O8", "space_group": "P-3m1", "property": "effective masses", "method": {"name": "r²SCAN without spin–orbit coupling or phonons, as the bare bands' conductivity masses, averaged over each edge's carriers at 300 K", "program": "The DFT code and BoltzTraP2 26.3.1", "known_error": "We have no test on bands as narrow as its holes', whose masses depend strongly on the functional, and whose real carriers often hop as small polarons, while in our tests the electrons' masses of 12 semiconductors were 8% off HSE06's."}, "notes": ["A carrier's mass is the harmonic mean over directions.", "The distance to the next band is the least at one k-point, among the states within 0.1 eV of the edge.", "r²SCAN puts lutetium's filled 4f level too high, so it may form the valence top here or mix into it, where a real crystal's doesn't.", "The remaining notes are on the crystal's structure and ground state.", "In a chromate or an alkali metal's vanadate, the gap in r²SCAN can be too wide, as four were by 15 to 23% in our tests."], "caution": "Some of these results are doubtful; see the notes after them.", "values": {"electron_mass_mₑ": 1.8, "electron_masses_by_direction_mₑ": {"in the ab plane": 1.5, "along c": 3.5}, "electron_density_of_states_mass_mₑ": 2.8, "effective_density_of_conduction_states_at_300_K_per_cm3": 1.2e+20, "conduction_bottom_at": "Γ", "distance_to_the_next_conduction_band_eV": 0.0, "hole_mass_mₑ": 5.3, "hole_masses_by_direction_mₑ": {"in the ab plane": 6.3, "along c": 4.1}, "hole_density_of_states_mass_mₑ": 12, "effective_density_of_valence_states_at_300_K_per_cm3": 1.1e+21, "valence_top_at": "M", "distance_to_the_next_valence_band_eV": 0.0}, "structure": {"cell": {"a": 5.884, "c": 7.593}, "sites": [["Rb", "1a", 0, 0, 0], ["K", "2d", "1/3", "2/3", 0.311], ["Lu", "1b", 0, 0, 0.5], ["V", "2d", "1/3", "2/3", 0.7514], ["O", "2d", "1/3", "2/3", 0.9685], ["O", "6i", 0.174, 0.826, 0.6711]], "relaxed_in": "r²SCAN", "starting_structure": "a calculated one from the Materials Project"}, "ground_state": {"method": "r²SCAN", "program": "dft", "energy_above_hull_meV_per_atom": 0, "magnetic_order": "none"}, "notes_on_the_results": {"notes": ["Two bands meet at the conduction bottom, to within 5 meV.", "With spin–orbit coupling the valence top is at K, so the holes' masses may differ from these."]}, "run_times": {"this_property": ["r²SCAN single point with band energies (14 atoms, 48 k-points, bands at 38 k-points): 12 s on 4 vCPUs (Intel Xeon).", "r²SCAN single point with band energies, 4 runs (14 atoms, 48 k-points): from 11 s (bands at 233 k-points) to 14 s (bands at 320 k-points) on 16 vCPUs (AMD EPYC), summing to 51 s.", "BoltzTraP2, band interpolation and Boltzmann transport (14 atoms, 9 bands, 486 irreducible k-points): 5 s on 4 vCPUs (Intel Xeon).", "Together these used 15 vCPU-minutes."]}}